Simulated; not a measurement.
{"formula": "Sn3SbF9", "space_group": "Pbcm", "property": "electric field gradients and quadrupole couplings", "method": {"name": "r²SCAN", "program": "dft", "known_error": "In our tests on 74 crystals, 83 quadrupole couplings of various elements lay typically 10% from the measured ones, and within 25% four times in five, though small ones can be far off."}, "notes": ["The gradients are for atoms at rest. Vzz is the tensor's principal value of largest size. A coupling is the size of eQVzz/h, for the isotope's tabulated quadrupole moment Q (Stone, IAEA, INDC(NDS)-0833, 2021). A site's number counts its element's sites in the structure's order.", "Spin–orbit coupling is left out, which can move the gradients at and beside Sn and Sb. In our tests it moved some heavy elements' by next to nothing, and Bi's in Bi₂Se₃ by over half.", "The remaining notes are on the crystal's structure and ground state.", "The gap of a halide in r²SCAN is typically 25 to 35% too narrow, by our tests."], "structure": {"cell": {"a": 4.699, "b": 9.237, "c": 20.9}, "sites": [["Sn", "4c", 0.056, 0.25, 0], ["Sn", "8e", 0.4845, 0.5138, 0.1206], ["Sb", "4d", 0.0644, 0.7465, 0.25], ["F", "4d", 0.173, 0.4184, 0.25], ["F", "8e", 0.1979, 0.0432, 0.0519], ["F", "8e", 0.2154, 0.172, 0.1854], ["F", "8e", 0.2276, 0.6305, 0.6597], ["F", "8e", 0.3847, 0.1781, 0.5605]], "relaxed_in": "r²SCAN", "starting_structure": "a calculated one from the Materials Project"}, "values": {"sites": {"Sn1": {"Vzz_1e21_V_per_m2": -21.1, "asymmetry": 0.08}, "Sn2": {"Vzz_1e21_V_per_m2": -23.8, "asymmetry": 0.21}, "Sb": {"Vzz_1e21_V_per_m2": -34.6, "asymmetry": 0.01, "Vzz_axis": "at 32° to its shortest bond (to F)", "isotope": "121Sb", "quadrupole_coupling_size_MHz": 455, "highest_NQR_line_MHz": 136}, "F1": {"Vzz_1e21_V_per_m2": 13.1, "asymmetry": 0.06}, "F2": {"Vzz_1e21_V_per_m2": 8.3, "asymmetry": 0.38}, "F3": {"Vzz_1e21_V_per_m2": 12.3, "asymmetry": 0.04}, "F4": {"Vzz_1e21_V_per_m2": 10.4, "asymmetry": 0.27}, "F5": {"Vzz_1e21_V_per_m2": 9.35, "asymmetry": 0.31}}}, "ground_state": {"method": "r²SCAN", "program": "dft", "energy_above_hull_meV_per_atom": 2, "magnetic_order": "none"}, "notes_on_the_results": {"notes": ["Among the atoms of Sb, Vzz lies along 2 different directions.", "By Löwdin's projections, Sb's p orbital along the axis of Vzz holds 0.66 electrons, and the two across it 0.43 each on average. These counts move charge from anions to cations, so they compare only between sites with like neighbours, and to about 0.03 electron. In our tests such counts followed large changes of a gradient, but not always those of about 10%."]}, "run_times": {"this_property": ["r²SCAN single point with electric field gradients (52 atoms, 40 k-points): 30 s on 16 vCPUs (AMD EPYC).", "r²SCAN single point (52 atoms, 40 k-points): 66 s on 16 vCPUs (AMD EPYC).", "Together these used 26 vCPU-minutes."]}}